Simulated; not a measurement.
{"formula": "Mg2PaPuO8", "space_group": "Cmmm", "property": "relaxed structure and formation energy", "method": {"name": "r²SCAN", "program": "dft", "known_error": "On compounds of Pa to Cm in our tests, with or without rVV10, it missed over 50 measured formation enthalpies by 0.07 to 0.08 eV per atom and 147 volumes by 2.2% on average."}, "notes": ["A learned potential took the relaxation's first steps, and DFT finished it. No distortion of lower symmetry was looked for, except any that an order of spins or orbitals brings, so the crystal may be unstable against one.", "The values with spin–orbit coupling rest on a further run, with no atom moved and the spins started along c. All the others leave it out. With Pa to Cm we haven't tested the coupling's effect on the formation energy against measurement, and it can differ much between functionals and between programs.", "The hull is built from a list of measured and predicted phases of these elements, in the same method. Most of those were relaxed by a learned potential and then loosely by DFT, which in a few left the potential's cell as it was.", "In our tests the cohesive energies of Th to Cm missed by up to 1 eV per atom.", "The density takes Pu's mass number as 244.", "A label such as O1 counts that element's sites, in the structure's order.", "Our list of phases has no other structure of this formula, so none was compared.", "Few compounds of Pa have been made, so a missing competing phase is likelier than usual.", "A partly filled 5f shell has several states in r²SCAN, and a calculation can end in one that is up to 0.1 eV per atom above the lowest, with another gap and another ranking of the magnetic orders.", "The moments on plutonium are the spins alone, without the orbital moment, which opposes the spin and is usually as large or larger. The real moments on plutonium, and their order, may be quite different, or they may vanish.", "Protactinium and plutonium have no stable isotopes, so this crystal is radioactive.", "Its gap is called direct or indirect in the zone of the magnetic cell, which is twice as large as the crystal's primitive cell and folds its bands. r²SCAN puts the filled 5f levels of plutonium too high and the empty ones too low, so the real gap may be much wider than r²SCAN's, as it was by 1.5 to 2 eV in our tests of three dioxides.", "With spin–orbit coupling a gap in r²SCAN is usually too narrow, so it needn't be nearer the real one than the gap without.", "r²SCAN can choose the wrong magnetic order, or give one to a crystal that really has none."], "structure": {"cell": {"a": 6.589, "b": 6.628, "c": 6.948}, "sites": [["Mg", "4k", 0, 0, 0.2429], ["Pa", "2b", 0.5, 0, 0], ["Pu", "2c", 0.5, 0, 0.5], ["O", "4g", 0.1942, 0, 0], ["O", "4h", 0.2125, 0, 0.5], ["O", "8n", 0, 0.3051, 0.2699]], "relaxed_in": "r²SCAN", "before_relaxation": {"source": "a calculated one from the Alexandria database", "space_group": "Cmmm", "cell": {"a": 6.67, "b": 6.727, "c": 6.969}, "sites": [["Mg", "4k", 0, 0, 0.2435], ["Pa", "2b", 0.5, 0, 0], ["Pu", "2c", 0.5, 0, 0.5], ["O", "4g", 0.195, 0, 0], ["O", "4h", 0.2109, 0, 0.5], ["O", "8n", 0, 0.3068, 0.2689]]}}, "values": {"formation_energy_eV_per_atom": -2.966, "energy_above_hull_meV_per_atom": 51, "cohesive_energy_eV_per_atom": 5.95, "band_gap_eV": 1.11, "gap_is_direct": false, "least_direct_gap_eV": 1.12, "density_g_per_cm3": 7.13, "volume_Å3_per_atom": 12.64, "magnetic_order": "antiferromagnetic", "kind_of_order_is_decided_in_this_method": true, "net_moment_μB_per_formula_unit": 0.0, "formation_energy_with_spin_orbit_eV_per_atom": -3.025, "band_gap_with_spin_orbit_eV": 0.93, "dimensions_of_bonding": 3, "is_polar": false, "nearest_neighbours_Å": {"Pu–O": 1.89, "Pa–O": 2.02, "Mg–O": 2.03}, "neighbours": {"Mg": "6 O (2 at 2.03, 2 at 2.12 and 2 at 2.27 Å) [MgO₆ octahedron, uneven bonds, angles 74 to 105°]", "Pa": "6 O (2 at 2.02 and 4 at 2.28 Å, the nearest two 180° apart) [PaO₆ octahedron, uneven bonds, angles 69 to 111°]", "Pu": "6 O (2 at 1.89 and 4 at 2.06 Å) [PuO₆ octahedron, angles 78 to 102°]", "O1": "1 Pa at 2.02 Å and 2 Mg at 2.12 Å", "O2": "1 Pu at 1.89 Å and 2 Mg at 2.27 Å", "O3": "1 Mg at 2.03 Å, 1 Pu at 2.06 Å and 1 Pa at 2.28 Å"}, "shortest_distances_of_other_pairs_Å": {"Mg–Mg": 3.38, "Pa–Pu": 3.47, "Mg–Pa": 3.7, "Mg–Pu": 3.75}, "lowest_mixture_of_other_formulas": [{"formula": "MgPa2O6", "space_group": "C2/c", "share_of_atoms": 0.375, "formation_energy_eV_per_atom": -3.667, "structure_is_from": "our own calculations"}, {"formula": "MgO", "space_group": "Fm-3m", "share_of_atoms": 0.25, "formation_energy_eV_per_atom": -2.973, "structure_is_from": "the Materials Project"}, {"formula": "PuO2", "space_group": "Fm-3m", "share_of_atoms": 0.25, "formation_energy_eV_per_atom": -3.581, "structure_is_from": "the Materials Project"}, {"formula": "O2", "space_group": "C2/m", "share_of_atoms": 0.125, "formation_energy_eV_per_atom": -0.028, "structure_is_from": "the Materials Project"}], "energy_above_that_mixture_meV_per_atom": 51}, "notes_on_the_results": {"notes": ["Through its 6 O, Mg shares edges with 2 Mg, and corners with 4 Pa and 4 Pu. Through its 6 O, Pa shares edges with 2 Pu, and corners with 8 Mg. Through its 6 O, Pu shares edges with 2 Pa, and corners with 8 Mg.", "The formation energy is relative to hcp Mg, tetragonal Pa, distorted δ-Pu (not its usual form, antiferromagnetic in r²SCAN, unlike the real metal) and O₂ molecules.", "Spin–orbit coupling changes the gap by at most a third, and on average narrows the direct gaps by under a third of the least one, so the bands are taken not to be inverted by it."]}, "run_times": {"relaxation_and_ground_state": ["The learned potential PET-OMat, first guess at the structure, which DFT may not use (12 atoms): 11 s on 4 vCPUs (Intel Xeon).", "r²SCAN single point, 10 runs: from 12 s (12 atoms, 72 k-points, light settings) to 85 s (12 atoms, 256 k-points, spin-polarised) on 4 vCPUs (Intel Xeon), summing to 7.5 min.", "r²SCAN single point, 7 runs (spin-polarised): from 22 s (12 atoms, 72 k-points) to 51 s (24 atoms, 128 k-points) on 16 vCPUs (Intel Xeon), summing to 4.0 min.", "r²SCAN relaxation (12 atoms, 72 k-points, spin-polarised, 7 steps): 28 s on 16 vCPUs (Intel Xeon).", "r²SCAN single point with band energies, 4 runs (24 atoms, spin-polarised): from 12 s (24 k-points, bands at 11 k-points) to 85 s (128 k-points, bands at 91 k-points) on 16 vCPUs, summing to 3.2 min.", "r²SCAN+SOC single point with band energies, 2 runs (24 atoms, 24 k-points): 2.4 min (bands at 11 k-points) and 24 min (with a search for the band edges over many further k-points) on 16 vCPUs (Intel Xeon).", "Together these used 9.5 vCPU-hours."]}}